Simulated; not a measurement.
{"reaction": "B(NHtBu)3 → B(NHtBu)2 + NHtBu", "what": "Loss of NHtBu from tris(tert-butylamino)borane as a radical, in the gas", "ligands": {"NHtBu": "tert-butylamido"}, "about": "Each species is calculated as one uncharged molecule in vacuum, in its lowest form found, whatever its form in a real solid, liquid or vapour. Molecules are chosen to fill series, and some have never been made.", "series": ["Loss of NHtBu from M(NHtBu)3 as a radical, in the gas", "Loss of X from BX3 as a radical, in the gas", "Loss of NHtBu from B(NHtBu)Z2 as a radical, in the gas"], "method": {"program": "The DFT code, in Gaussian basis sets, with all electrons and scalar relativity (X2C).", "structures": "Shapes, conformers and spins were searched with the learned potential OrbMol-v2. The lowest few of each spin were then relaxed in PBE0-D3(BJ), which also gave the harmonic vibrations. That used x2c-TZVPPall on C and H, and the energies' basis on other atoms.", "energies": "Single points on those structures, each with a search for lower electronic states, in x2c-TZVPPall (quadruple zeta from K on) with added diffuse functions, and with no counterpoise correction. Open shells are unrestricted, and so is a singlet where that lowers it. Each species has the spin that is lowest in ωB97M-V, which is the main method. ωB97M(2) is a double hybrid.", "CCSD(T)": "On restricted Hartree–Fock orbitals, in x2c-TZVPPall, plus MP2's change on going to x2c-QZVPPall with added diffuse functions. Hf to Hg instead have cc-pwCVTZ-PP and cc-pwCVQZ-PP, with core potentials. The valence is correlated, with any shells just under it, and the rest is frozen. It isn't extrapolated to a complete basis.", "thermal_terms": "An ideal gas at 1 bar, of rigid rotors with PBE0-D3(BJ)'s unscaled harmonic vibrations. The entropy of modes under about 100 cm⁻¹ is damped by Grimme's formula. Only one conformer counts, so entropies and free energies of floppy molecules are rough. All the methods share these terms, and the spin–orbit shift.", "charges_and_bond_orders": "Intrinsic charges and spin populations come from the DFT code's own form of intrinsic atomic orbitals, and bond orders are Wiberg–Mayer indices in similar orbitals.", "spin_orbit_coupling": "Only degenerate radicals' first-order lowering is counted, from their PBE0 orbitals, or for a free atom from the DFT code's built-in PBE atom."}, "check_against_measurements": "This reaction counts as unchecked, as the check had too few cases like it. On 36 measured main-group bond enthalpies (nearly all to H, halogens or alkyls, and none of them to Ga or In), ωB97M-V is off by a mean of 10 kJ/mol (3.1%), and passes the marks that were set beforehand.", "check_of_the_search": "Of 139 random reactions that were searched again, with 2.5 times the effort and other random starts, 0 of 263 species and 2 of 32 saddles came out over 4 kJ/mol lower. The largest fall in a barrier was 41 kJ/mol (13%). The reaction enthalpies moved by a mean of 0.1 kJ/mol (0.04%). That leaves out 1 whose repeat hadn't ended.", "products_less_reactants": {"enthalpy_at_298_K_kJ_per_mol": {"ωB97M-V": 482.7, "PBE0-D3(BJ)": 452.4, "r²SCAN-D4": 432.3, "ωB97M(2)": 478.2, "CCSD(T)": 473.0}, "agreement": "The 5 values agree on its sign. They span 50 kJ/mol, or 10% of ωB97M-V's.", "its_parts_kJ_per_mol": {"ωB97M-V electronic energy": 500.3, "spin–orbit shift": 0.0, "PBE0-D3(BJ) zero-point energy": -19.7, "heating to 298 K": 2.1}, "PBE0-D3(BJ)_entropy_at_298_K_J_per_mol_K": 221, "ωB97M-V_Gibbs_energy_at_1_bar_kJ_per_mol": {"298 K": 417, "500 K": 370, "700 K": 324}, "D3(BJ)_dispersion's_part_of_PBE0's_value_kJ_per_mol": 26.1}, "the_broken_bond_in_PBE0-D3(BJ)": {"ligand": "NHtBu", "distances_Å": {"B–N": 1.433}, "bond_order": 1.14, "relaxed_force_constant_N_per_m": 532, "ligand's_intrinsic_charge_e": -0.12, "ligand's_Bader_charge_e": -0.75, "electronic_energy_to_part_the_unrelaxed_fragments_kJ_per_mol": 508, "their_relaxation_afterwards_kJ_per_mol": {"the rest": -21, "the ligand": -18}}, "ceilings_on_the_rate": {"method": "A rough ceiling, as no path was searched: the equilibrium constant, times the rate at which the two products would rejoin if every collision of hard spheres 5 Å across did so, and at most kT/h. A barrier to rejoining, a change of spin or the need to line up makes the real rate lower, perhaps by powers of ten. It's the forward rate alone, in the high-pressure limit, so a small molecule at a reactor's pressure can be far slower, and a surface far faster. The rates aren't checked against measurements, and an error of 10 kJ/mol changes one 8-fold at 300 °C. The methods share their entropies, whose error can be tenfold too, and isn't in the spread.", "200 °C": {"log10_of_the_rate_per_s": {"ωB97M-V": -31.8, "PBE0-D3(BJ)": -28.5, "r²SCAN-D4": -26.3, "ωB97M(2)": -31.3, "CCSD(T)": -30.8}, "spread_across_methods_in_powers_of_ten": 5.6, "in_ωB97M-V": {"set_by": "the products' parting", "ΔH_kJ_per_mol": 482, "log10_of_the_prefactor_of_exp(−ΔH/RT)_per_s": 21.4}}, "300 °C": {"log10_of_the_rate_per_s": {"ωB97M-V": -22.5, "PBE0-D3(BJ)": -19.7, "r²SCAN-D4": -17.9, "ωB97M(2)": -22.1, "CCSD(T)": -21.6}, "spread_across_methods_in_powers_of_ten": 4.6, "in_ωB97M-V": {"set_by": "the products' parting", "ΔH_kJ_per_mol": 481, "log10_of_the_prefactor_of_exp(−ΔH/RT)_per_s": 21.3}}, "400 °C": {"log10_of_the_rate_per_s": {"ωB97M-V": -16.0, "PBE0-D3(BJ)": -13.6, "r²SCAN-D4": -12.0, "ωB97M(2)": -15.6, "CCSD(T)": -15.2}, "spread_across_methods_in_powers_of_ten": 3.9, "in_ωB97M-V": {"set_by": "the products' parting", "ΔH_kJ_per_mol": 480, "log10_of_the_prefactor_of_exp(−ΔH/RT)_per_s": 21.3}}}, "species": [{"species": "B(NHtBu)3", "name": "tris(tert-butylamino)borane", "formula": "C12H30BN3", "spin": "singlet", "starts_relaxed": {"by the learned potential": 48, "by DFT, until clearly higher": 1}, "in_PBE0-D3(BJ)": {"bonds_to_the_centre": [{"ligand": "NHtBu", "count": 3, "distances_Å": {"B–N": 1.433}, "bond_order": 1.14, "relaxed_force_constant_N_per_m": 532, "ligand's_intrinsic_charge_e": -0.12}], "angles_degrees": {"N–B–N": [120]}, "centre's_charge_e": {"intrinsic": 0.37, "Bader": 2.26}, "dipole_moment_D": 0.01, "highest_filled_level_eV": -6.05, "orbital_gap_eV": 5.78, "zero_point_energy_kJ_per_mol": 1106.8, "entropy_at_298_K_J_per_mol_K": 606, "strongest_harmonic_infrared_bands_[cm⁻¹,km/mol]": [[1331, 280], [1416, 153], [1533, 765], [3041, 146], [3132, 162]], "atoms_Å": "B 0.000 0.000 0.000; C 2.549 -1.697 -0.737; C 2.089 -0.479 -1.536; C 3.307 0.385 -1.847; C 1.467 -0.923 -2.863; N 1.171 0.338 -0.754; H 3.050 -1.377 0.179; H 1.707 -2.327 -0.451; H 3.248 -2.299 -1.322; H 3.787 0.716 -0.924; H 3.016 1.268 -2.423; H 4.041 -0.171 -2.433; H 0.611 -1.584 -2.716; H 2.195 -1.465 -3.472; H 1.122 -0.055 -3.427; H 1.427 1.308 -0.759; C 1.430 1.763 2.185; C 0.057 2.095 1.600; C 0.166 3.282 0.638; C -0.873 2.493 2.742; N -0.529 0.927 0.956; H 1.339 0.960 2.918; H 2.121 1.430 1.411; H 1.859 2.638 2.678; H -0.810 3.508 0.207; H 0.853 3.081 -0.186; H 0.532 4.171 1.157; H -0.489 3.366 3.272; H -1.867 2.741 2.361; H -0.971 1.674 3.459; H -1.473 0.764 1.252; C -1.725 -3.394 -0.013; C -1.634 -1.988 0.573; C -3.024 -1.348 0.495; C -1.186 -2.097 2.029; N -0.655 -1.255 -0.219; H -0.753 -3.891 0.033; H -2.047 -3.357 -1.057; H -2.445 -4.001 0.539; H -3.761 -1.954 1.027; H -3.042 -0.351 0.937; H -3.337 -1.255 -0.546; H -0.225 -2.611 2.087; H -1.064 -1.113 2.482; H -1.917 -2.659 2.615; H -0.412 -1.738 -1.063"}}, {"species": "B(NHtBu)2", "name": "bis(tert-butylamido)boron", "formula": "C8H20BN2", "spin": "doublet", "⟨S²⟩_in_ωB97M-V": 0.752, "starts_relaxed": {"by the learned potential": 32, "by DFT, until clearly higher": 2}, "in_PBE0-D3(BJ)": {"bonds_to_the_centre": [{"ligand": "NHtBu", "count": 2, "distances_Å": {"B–N": 1.398}, "bond_order": 1.29, "relaxed_force_constant_N_per_m": 606, "ligand's_intrinsic_charge_e": -0.08}], "angles_degrees": {"N–B–N": [127]}, "centre's_charge_e": {"intrinsic": 0.16, "Bader": 1.6}, "centre's_intrinsic_spin_population": 0.91, "dipole_moment_D": 1.14, "highest_filled_level_eV": -4.97, "orbital_gap_eV": 4.17, "zero_point_energy_kJ_per_mol": 735.2, "entropy_at_298_K_J_per_mol_K": 495, "strongest_harmonic_infrared_bands_[cm⁻¹,km/mol]": [[600, 124], [1257, 151], [1551, 552], [3039, 109], [3132, 220]], "atoms_Å": "B 0.000 0.000 0.000; C 2.122 -1.907 0.411; C 0.818 -2.441 -0.161; C 0.274 -3.543 0.746; C 1.063 -3.003 -1.560; N -0.167 -1.367 -0.239; H 1.969 -1.495 1.409; H 2.529 -1.115 -0.219; H 2.853 -2.715 0.473; H 0.971 -4.381 0.806; H -0.676 -3.925 0.362; H 0.104 -3.157 1.752; H 1.456 -2.225 -2.216; H 1.775 -3.831 -1.534; H 0.131 -3.375 -1.995; H -1.071 -1.703 -0.550; C -1.221 3.175 -1.162; C -0.870 2.426 0.123; C 0.548 2.774 0.545; C -1.846 2.821 1.229; N -0.978 0.991 -0.119; H -1.179 4.256 -1.010; H -0.525 2.907 -1.958; H -2.231 2.921 -1.493; H 0.824 2.247 1.460; H 0.625 3.848 0.725; H 1.265 2.497 -0.229; H -2.871 2.559 0.950; H -1.602 2.298 2.154; H -1.815 3.896 1.416; H -1.913 0.724 -0.405"}}, {"species": "NHtBu", "name": "tert-butylaminyl radical", "formula": "C4H10N", "smiles": "CC(C)(C)[NH]", "spin": "doublet", "⟨S²⟩_in_ωB97M-V": 0.754}], "run_times": ["search over shapes, conformers and spins, with the learned potential OrbMol-v2, 3 runs (15 to 46 atoms): 44 to 504 s each on 4 vCPUs (AMD EPYC).", "PBE0-D3(BJ) relaxations and vibrations, in the DFT code, 2 runs (31 to 46 atoms): 173 to 371 s each on 16 vCPUs (AMD EPYC).", "single points in four functionals, with PBE0's charges and bond orders, in the DFT code, 2 runs (31 to 46 atoms): 106 to 345 s each on 16 vCPUs (AMD EPYC).", "PBE0-D3(BJ) relaxations and vibrations, in the DFT code (15 atoms): 48 s on 4 vCPUs (AMD EPYC).", "single points in four functionals, with PBE0's charges and bond orders, in the DFT code (15 atoms): 65 s on 4 vCPUs (AMD EPYC).", "CCSD(T) in a triple-zeta basis, and MP2 in a quadruple-zeta one, in the DFT code, 2 runs (31 to 46 atoms): 71 to 165 s each on one H200.", "CCSD(T) in a triple-zeta basis, and MP2 in a quadruple-zeta one, in the DFT code (15 atoms): 133 s on 16 vCPUs (AMD EPYC).", "PBE0-D3(BJ) single points of the two unrelaxed fragments, in the DFT code (31 atoms): 11 s on 16 vCPUs (AMD EPYC)."]}